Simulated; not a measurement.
{"formula": "Lu2In", "space_group": "P6_3/mmc", "property": "electric field gradients and quadrupole couplings", "method": {"name": "r²SCAN", "program": "dft", "known_error": "In our tests on 74 crystals, none a known magnet or with a U, 83 quadrupole couplings lay typically 10% from the measured ones, but small ones can be far off, and in four salts with nearly degenerate d orbitals Fe's Mössbauer splittings were mostly 1.6 to 3 times too large."}, "notes": ["The gradients are for atoms at rest. Vzz is the tensor's principal value of largest size. A coupling is the size of eQVzz/h, for the isotope's tabulated quadrupole moment Q (Stone, IAEA, INDC(NDS)-0833, 2021). A site's number counts its element's sites in the structure's order.", "Spin–orbit coupling is left out, which can move the gradients at and beside Lu and In. In our tests it moved some heavy elements' by next to nothing, and Bi's in Bi₂Se₃ by over half.", "The gradients are those of the magnetic state, whose order, uneven filling of the orbitals or slight distortion can give a site a gradient or an asymmetry that the structure's symmetry forbids. Where it makes a site's atoms differ, the largest is given. An NQR line leaves out the hyperfine field of that order, which would split it."], "caution": "Some of these results are doubtful; see the notes after them.", "values": {"sites": {"Lu1": {"Vzz_1e21_V_per_m2": -7.69, "asymmetry": 0.0, "isotope": "175Lu", "quadrupole_coupling_size_MHz": 649, "highest_NQR_line_MHz": 139}, "Lu2": {"Vzz_1e21_V_per_m2": 5.21, "asymmetry": 0.0, "isotope": "175Lu", "quadrupole_coupling_size_MHz": 439, "highest_NQR_line_MHz": 94.1}, "In": {"Vzz_1e21_V_per_m2": 1.59, "asymmetry": 0.0, "Vzz_axis": "along c (towards a neighbouring Lu)", "isotope": "115In", "quadrupole_coupling_size_MHz": 29.6, "highest_NQR_line_MHz": 4.94}}}, "structure": {"cell": {"a": 5.237, "c": 6.556}, "sites": [["Lu", "2a", 0, 0, 0], ["Lu", "2c", "1/3", "2/3", 0.25], ["In", "2d", "1/3", "2/3", 0.75]], "relaxed_in": "r²SCAN", "starting_structure": "a calculated one from the Materials Project"}, "ground_state": {"method": "r²SCAN", "program": "dft", "energy_above_hull_meV_per_atom": 0, "magnetic_order": "ferromagnetic", "kind_of_order_is_decided_in_this_method": false}, "notes_on_the_results": {"notes": ["By Löwdin's projections, In's p orbital along the axis of Vzz holds 0.86 electrons, and the two across it 0.91 each on average. These counts move charge from anions to cations, so they compare only between sites with like neighbours, and to about 0.03 electron. In our tests an imbalance of under 0.2 electron followed the gradient poorly.", "At Lu1 and Lu2, a coarser mesh of k-points may change the gradient by up to a quarter, or by 0.04 × 10²¹ V/m² where it is small.", "The remaining notes are on the crystal's structure and ground state.", "The magnetic order is undecided, since the lowest states are too close to rank with confidence. DFT often gives a metal weak moments that the real one lacks, so this one's may not be real."]}, "run_times": {"this_property": ["r²SCAN single point with electric field gradients, 2 runs (6 atoms, spin-polarised): 40 s (3,328 k-points) and 51 s (1,440 k-points) on 16 vCPUs (AMD EPYC).", "r²SCAN single point (6 atoms, 800 k-points, spin-polarised): 98 s on 4 vCPUs (AMD EPYC).", "Together these used 31 vCPU-minutes."]}}